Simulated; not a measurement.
{"formula": "CaLaCuS3", "space_group": "Pnma", "property": "spin–orbit splittings at the band edges", "method": {"name": "r²SCAN with spin–orbit coupling", "program": "dft", "known_error": "In our tests on 11 semiconductors with no atom heavier than tellurium, r²SCAN's split-off energies were typically 5% under the measured ones (in Carrier and Wei, arXiv:cond-mat/0403409), while its gaps are usually too narrow, and its spin splittings have had only one test against measurement (Sakano et al., arXiv:1205.3005)."}, "notes": ["The bands, and so the gap, were made self-consistent with spin–orbit coupling, with no atom moved.", "The crystal has an inversion, which with time reversal keeps every level twofold, so no band's spins are split.", "The remaining notes are on the crystal's structure and ground state.", "r²SCAN puts Cu's and Ag's filled d levels too high, so such a compound's gap is typically 0.6 to 1.1 eV too narrow, and can close."], "structure": {"cell": {"a": 8.011, "b": 3.996, "c": 15.922}, "sites": [["Ca", "4c", 0.0856, 0.25, 0.2227], ["La", "4c", 0.2484, 0.25, 0.9593], ["Cu", "4c", 0.1228, 0.25, 0.6343], ["S", "4c", 0.0103, 0.25, 0.4013], ["S", "4c", 0.1795, 0.25, 0.7774], ["S", "4c", 0.3812, 0.25, 0.571]], "relaxed_in": "r²SCAN", "starting_structure": "a calculated one from the Open Quantum Materials Database"}, "values": {"r²SCAN_gap_without_the_coupling_eV": 1.82, "r²SCAN_gap_with_the_coupling_eV": 1.81, "valence_top_at": "Γ", "conduction_bottom_at": "Γ", "valence_spin_splitting_meV": 0, "valence_spin_splitting_coefficient_α_eV_Å": 0, "conduction_spin_splitting_meV": 0, "conduction_spin_splitting_coefficient_α_eV_Å": 0}, "ground_state": {"method": "r²SCAN", "program": "dft", "energy_above_hull_meV_per_atom": 26, "magnetic_order": "none"}, "notes_on_the_results": {"notes": ["Without the coupling, neither edge is a threefold level that lies clear of the other bands, so no split-off energy is given."]}, "run_times": {"this_property": ["r²SCAN+SOC single point with band energies (24 atoms, 16 k-points, with a search for the band edges over many further k-points): 28 s on 16 vCPUs (AMD EPYC)."]}}